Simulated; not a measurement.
{"subject": "Segregation of Mg in place of Ni to the (011) twin boundary of NiSi (MnP type)", "series": ["Guests in place of Ni at the (011) twin boundary of NiSi (MnP type), in which the guest changes", "Mg in place of Ni at the grain boundaries of NiSi (MnP type), in which the boundary changes"], "method": "Plane-wave PAW r²SCAN, at a cutoff of 480 eV, with no spin–orbit coupling, zero-point energy or entropy. The periodic cell has 160 sites and one guest for every 0.66 nm² of the boundary, 8.3 Å from its images. Its size is fixed, and its second boundary, whose atoms are held, is 14.4 Å away. The learned potential PET-MAD proposed forms at the boundary from 36 starts. r²SCAN relaxed 4 of those forms, mostly the likeliest to be lowest. The perfect crystal, in a cell of 96 sites, was searched likewise. Throughout, the perfect crystal included, the guest replaces one Ni atom. It may prefer another sort of site, which isn't compared here. A guest beside a vacancy wasn't tried, and a large one may lie lower there. Relaxations ran to 0.015 eV/Å, looser than the program's default, on 6 k-points with a Gaussian smearing of 0.25 eV. Each energy is a single point on 31 k-points, at a smearing of 0.15 eV, with a search for lower electronic states, extrapolated to no smearing. In those the program solves a few k-points and interpolates to the rest, which isn't its default, and the search's trials take a coarser mesh. The other cells' meshes are about as dense. The other methods are such single points on r²SCAN's lowest structures, scaled to their own volume of NiSi: PBEsol (360 eV, lengths × 0.9978) and RPBE (360 eV, lengths × 1.0162). Neighbours are an element's atoms up to 1.25 times as far as its nearest. A segregation energy is a form's energy less that of the guest's lowest form in the perfect crystal, so a negative one means that the boundary binds it. Whether the guest would dissolve or precipitate isn't tested.", "known_errors": "In our tests on 6 cases in conducting compounds, twice the area moved the lowest segregation energy by 0.03 eV on average (3% of the mean size, and at most 0.05 eV), and the change in the work of separation by 0.02 eV on average (2% of the mean size, and at most 0.03 eV). Harder searches on other potentials found a form over 0.05 eV lower, in the bulk or at the boundary, in 1 of 20 random cases, and on the faces in 1 of 20. The wider cells were of NiAl, RuAl and TiN, the searches were in those, ZrN and TaN, and neither had a silicide or an antisite.", "lab_check": "Too few measurements could be compared to pass or fail our segregation energies in conducting compounds. Against the only one, a loosely measured free energy in NiAl, r²SCAN bound the guest too strongly, by 438% of the measured size.", "clean_boundary": {"method": "r²SCAN", "crystal": "MnP type", "disorientation_deg": 62.13, "energy_J_m2": 0.279, "excess_volume_A": 0.04, "work_of_separation_J_m2": 3.16, "roomiest_hole_radius_A": 1.95, "roomiest_hole_radius_in_the_bulk_A": 1.93, "repeat_in_coincidence_cells": 1, "found_by": "A search of 854 trials on interatomic potentials, ranked by the learned PET-MAD, varied the grains' slide, the boundary's number of atoms and its repeat, at the crystal's composition. r²SCAN relaxed the lowest candidates, and this is the lowest of those that ended soundly, or the simplest that ties with it."}, "in_the_perfect_crystal": [{"form": "in place of Ni", "r²SCAN": {"site_without_the_guest": {"neighbours": "6 Si at a mean 2.34 Å and 4 Ni at a mean 2.67 Å", "Voronoi_volume_A3": 11.5}, "guest_to_neighbours_A": {"Si": [2.45, 2.52, 2.52, 2.56, 2.56, 2.61], "Ni": [2.58, 2.62, 2.62, 2.73]}, "guest_Voronoi_volume_A3": 13.4, "largest_move_of_the_host_A": 0.23, "guest_Bader_charge_e": 1.59}}], "at_the_boundary": [{"form": "in place of Ni, on the plane (the roomiest site)", "such_places_per_nm2": 6.02, "r²SCAN": {"site_without_the_guest": {"neighbours": "6 Si at a mean 2.39 Å and 5 Ni at a mean 2.74 Å", "Voronoi_volume_A3": 12.0}, "guest_to_neighbours_A": {"Si": [2.5, 2.51, 2.53, 2.53, 2.72, 2.72], "Ni": [2.53, 2.62, 2.62, 2.89, 2.89]}, "guest_Voronoi_volume_A3": 13.9, "largest_move_of_the_host_A": 0.23, "guest_Bader_charge_e": 1.6, "segregation_energy_eV": -0.84}}, {"form": "in place of Ni, 2.7 Å from the plane", "such_places_per_nm2": 12.05, "r²SCAN": {"site_without_the_guest": {"neighbours": "6 Si at a mean 2.33 Å and 5 Ni at a mean 2.80 Å", "Voronoi_volume_A3": 11.6}, "guest_off_that_site_A": 0.34, "guest_to_neighbours_A": {"Si": [2.44, 2.49, 2.56, 2.57, 2.63, 2.69], "Ni": [2.61, 2.64, 2.78, 2.78, 2.92]}, "guest_Voronoi_volume_A3": 13.9, "largest_move_of_the_host_A": 0.4, "guest_Bader_charge_e": 1.6, "segregation_energy_eV": -0.24}}, {"form": "in place of Ni, 3.1 Å from the plane", "such_places_per_nm2": 12.05, "r²SCAN": {"site_without_the_guest": {"neighbours": "6 Si at a mean 2.33 Å and 4 Ni at a mean 2.68 Å", "Voronoi_volume_A3": 11.5}, "guest_to_neighbours_A": {"Si": [2.45, 2.48, 2.54, 2.54, 2.59, 2.66], "Ni": [2.59, 2.65, 2.68, 2.69]}, "guest_Voronoi_volume_A3": 13.6, "largest_move_of_the_host_A": 0.25, "guest_Bader_charge_e": 1.59, "segregation_energy_eV": 0.0}}, {"form": "in place of Ni, on the plane (the tightest site)", "such_places_per_nm2": 6.02, "r²SCAN": {"site_without_the_guest": {"neighbours": "6 Si at a mean 2.30 Å and 5 Ni at a mean 2.80 Å", "Voronoi_volume_A3": 11.2}, "guest_to_neighbours_A": {"Si": [2.45, 2.45, 2.46, 2.46, 2.61, 2.61], "Ni": [2.48, 2.69, 2.69, 2.96, 2.96]}, "guest_Voronoi_volume_A3": 13.3, "largest_move_of_the_host_A": 0.28, "guest_Bader_charge_e": 1.59, "segregation_energy_eV": 0.24}}], "lowest_form": {"segregation_energy_eV": {"r²SCAN": -0.84, "PBEsol": -0.79, "RPBE": -0.72}, "agreement": "The methods agree on the sign. In r²SCAN, PBEsol and RPBE the boundary binds the guest. They span 0.12 eV, or 14% of the largest."}, "cohesion": {"method": "The cell is parted at the weakest cut that was found for the clean boundary (others may be as weak) by 13 Å of vacuum, with a dipole correction, and relaxed. The change in the work of separation is the guest's energy on the faces less that in its lowest form at the boundary (Rice and Wang's measure), so a positive one strengthens it and a negative one embrittles it. This is ideal brittle parting, with no plasticity, and it matters only as far as the guest gathers there. r²SCAN relaxed 3 of the potential's forms on the faces.", "lab_check": "Too few measurements could be compared to pass or fail our changes to cohesion in conducting compounds. r²SCAN had the right sign for 0 of 2 guests that mechanical tests find to strengthen NiAl's boundaries, or for 2 of 2 with the guest left where the cut finds it. No other compound was checked.", "with_the_guest_in_its_lowest_form_on_or_just_under_either_face": {"form": "0.6 Å beyond the outermost plane of a face that ends in Si, with one Ni site left empty 1.7 Å away", "r²SCAN": {"site_without_the_guest": {"neighbours": "5 Si at a mean 2.28 Å and 4 Ni at a mean 2.76 Å"}, "guest_off_that_site_A": 1.66, "guest_to_neighbours_A": {"Ni": [2.61, 2.99], "Si": [2.73, 2.74, 2.76, 2.77, 3.1]}, "largest_move_of_the_host_A": 0.36, "guest_Bader_charge_e": 1.51, "change_in_work_function_eV": -0.57, "segregation_energy_eV": -2.39}, "change_in_work_of_separation_eV_per_guest": {"r²SCAN": -1.56, "PBEsol": -1.63, "RPBE": -1.31}, "at_this_coverage": {"r²SCAN": {"J_m2": -0.38, "percent_of_the_clean_work": -11.9}}, "agreement": "The methods agree on the sign. In r²SCAN, PBEsol and RPBE it lowers the work of separation of the boundary. They span 0.32 eV, or 20% of the largest."}, "with_the_guest_left_where_that_cut_finds_it": {"form": "0.6 Å beyond the outermost plane of a face that ends in Si, with one Ni site left empty 1.9 Å away", "r²SCAN": {"site_without_the_guest": {"neighbours": "5 Si at a mean 2.30 Å and 4 Ni at a mean 2.67 Å"}, "guest_off_that_site_A": 1.85, "guest_to_neighbours_A": {"Ni": [2.55, 2.87], "Si": [2.73, 2.74, 2.8, 2.85, 3.01]}, "largest_move_of_the_host_A": 0.18, "guest_Bader_charge_e": 1.51, "change_in_work_function_eV": -0.5, "segregation_energy_eV": -2.23}, "change_in_work_of_separation_eV_per_guest": {"r²SCAN": -1.39, "PBEsol": -1.44, "RPBE": -1.12}, "at_this_coverage": {"r²SCAN": {"J_m2": -0.34, "percent_of_the_clean_work": -10.6}}, "agreement": "The methods agree on the sign. In r²SCAN, PBEsol and RPBE it lowers the work of this parting, which isn't the easiest. They span 0.32 eV, or 22% of the largest."}}, "structure": {"about": "The lowest form at the boundary, relaxed in r²SCAN, in Å, from the guest outwards. The boundary is normal to z.", "cell": [[5.111, 6.496, 0.0], [-5.111, 6.496, 0.0], [0.0, 0.0, 28.746]], "atoms": "Mg 0.00 0.00 0.00; Si -1.80 1.35 1.09; Si 1.80 1.35 -1.09; Ni 0.00 2.53 0.00; Si -0.92 -2.16 0.96; Si 0.92 -2.16 -0.96; Ni 2.53 -0.68 -0.02; Ni -2.53 -0.68 0.02; Si 1.70 -0.33 2.09; Si -1.70 -0.33 -2.09; Ni -0.04 1.01 2.70; Ni 0.04 1.01 -2.70; Ni 0.05 -1.68 3.02; Ni -0.05 -1.68 -3.02; Si -0.99 2.92 -1.97; Si 0.99 2.93 1.97; Si 3.42 1.21 0.97; Si -3.42 1.21 -0.97; Ni 2.52 3.16 0.03; Ni -2.52 3.16 -0.03; Si -3.53 -0.33 1.99; Si 3.53 -0.33 -1.99; Ni 0.00 -4.08 0.00; Si -1.61 -0.38 3.85; Si 1.61 -0.39 -3.85; Si 1.02 -3.58 1.96; Si -1.02 -3.58 -1.96; Ni -2.54 1.57 -3.11; Ni 2.54 1.57 3.11; Ni -2.50 -2.26 2.74; Ni 2.50 -2.26 -2.74; Ni 2.61 1.56 -3.18; Ni -2.61 1.56 3.18; Ni 2.64 -2.29 2.78; Ni -2.64 -2.29 -2.78; Si 0.90 4.51 -0.96; Si -0.90 4.51 0.96; Si 0.90 2.85 -3.89; Si -0.89 2.86 3.89; Si -0.92 1.23 -4.82; Si 0.92 1.23 4.82; Si 3.51 -0.37 3.89; Si -3.51 -0.37 -3.89; Si -0.90 -3.60 3.87; Si 0.90 -3.60 -3.87; Si 1.63 -2.02 4.83; Si -1.63 -2.02 -4.83; Ni -0.04 -0.72 5.60; Ni 0.04 -0.72 -5.60; Ni -0.04 4.79 -3.08; Ni 0.04 4.79 3.08; Ni -0.06 -5.48 2.71; Ni 0.06 -5.48 -2.71; Si -3.47 -2.02 4.82; Si 3.47 -2.02 -4.82; Ni 0.00 6.38 0.00; Ni 2.52 -0.13 5.96; Ni -2.52 -0.14 -5.96; Ni -2.59 -0.13 5.94; Ni 2.59 -0.13 -5.94; Ni 2.52 2.53 -5.62; Ni -2.52 2.53 5.62; Ni -2.60 2.53 -5.61; Ni 2.60 2.53 5.61; Ni -0.05 3.11 -5.97; Ni 0.05 3.11 5.97; Ni 0.04 -3.38 5.97; Ni -0.04 -3.38 -5.97; Si -0.92 1.17 6.72; Si 0.92 1.16 -6.72; Si 0.88 -5.26 4.83; Si -0.88 -5.26 -4.84; Si -1.64 -2.07 6.72; Si 1.64 -2.07 -6.72; Si 0.91 -0.47 7.69; Si -0.91 -0.47 -7.69; Si -3.47 -2.09 -6.73; Si 3.47 -2.08 6.73; Si -4.19 1.16 -6.73; Si 4.19 1.17 6.73; Ni 0.04 5.77 -5.62; Ni -0.04 5.77 5.62; Si -1.65 2.79 -7.69; Si 1.65 2.79 7.69; Si 1.64 -3.71 7.69; Si -1.64 -3.71 -7.70; Si -4.19 -0.46 7.69; Si 4.19 -0.47 -7.69; Ni -0.04 -2.41 8.47; Ni 0.04 -2.41 -8.47; Ni -2.51 0.84 8.46; Ni 2.52 0.84 -8.46; Ni -2.59 0.83 -8.46; Ni 2.59 0.84 8.46; Ni -0.04 1.42 -8.80; Ni 0.04 1.42 8.80; Ni -2.52 -1.82 -8.80; Ni 2.52 -1.82 8.80; Ni -2.59 -1.82 8.80; Ni 2.59 -1.82 -8.80; Ni 0.04 4.08 -8.47; Ni -0.04 4.08 8.47; Si -0.91 -0.52 9.59; Si 0.91 -0.53 -9.59; Si -1.65 2.72 9.59; Si 1.65 2.72 -9.59; Ni 0.04 -5.07 8.80; Ni -0.04 -5.07 -8.80; Si -1.65 -3.77 9.60; Si 1.65 -3.78 -9.60; Si -4.20 -0.53 -9.59; Si 4.20 -0.53 9.60; Si -1.62 1.08 -10.54; Si 1.62 1.08 10.54; Si -0.93 -2.17 -10.55; Si 0.93 -2.17 10.55; Si -3.48 1.08 10.54; Si 3.49 1.08 -10.54; Si -0.93 4.33 -10.54; Si 0.94 4.33 10.54; Ni 0.04 2.40 -11.31; Ni -0.04 2.40 11.31; Ni -2.51 -0.85 11.31; Ni 2.52 -0.85 -11.31; Ni -2.59 -0.85 -11.31; Ni 2.60 -0.85 11.31; Ni -0.06 -0.30 -11.69; Ni 0.06 -0.30 11.69; Ni 0.04 -4.10 -11.31; Ni -0.04 -4.10 11.31; Ni -2.49 2.95 -11.70; Ni 2.50 2.95 11.70; Ni -2.61 2.95 11.69; Ni 2.62 2.95 -11.70; Si 1.57 1.03 -12.41; Si -1.57 1.03 12.41; Si 0.99 -2.22 -12.41; Si -0.99 -2.22 12.41; Si -3.54 1.03 -12.41; Si 3.54 1.03 12.41; Si 0.99 4.28 -12.41; Si -0.99 4.28 12.41; Ni -0.06 6.20 -11.69; Ni 0.06 6.20 11.69; Si -1.68 -0.50 -13.42; Si 1.68 -0.50 13.42; Si -0.88 2.75 -13.42; Si 0.88 2.75 13.42; Si -3.43 -0.50 13.42; Si 3.43 -0.50 -13.42; Si -0.88 -3.75 -13.42; Si 0.88 -3.75 13.42; Ni 0.00 0.82 14.37; Ni 0.00 -1.78 14.37; Ni -2.55 1.47 14.37; Ni 2.56 1.47 14.37; Ni -2.55 -2.43 14.37; Ni 2.56 -2.43 14.37; Ni 0.00 4.72 14.37; Ni 0.00 -5.67 14.37"}, "run_times": ["relaxations with the learned potential PET-MAD, which propose the guest's sites, 3 runs (96 to 160 atoms): 56 to 178 s each on 16 vCPUs (AMD EPYC, Intel Xeon).", "r²SCAN relaxation, 8 runs (96 to 160 atoms): 98 to 414 s each on 8 vCPUs (AMD EPYC, Intel Xeon).", "r²SCAN single point, with a search for lower electronic states, in the DFT code, 2 runs (96 atoms): 336 to 451 s each on 8 vCPUs (AMD EPYC).", "PBEsol stresses of the perfect crystal, for its lattice, in the DFT code (8 atoms): 54 s on 16 vCPUs (AMD EPYC).", "PBEsol single point, with a search for lower electronic states, in the DFT code, 2 runs (96 atoms): 165 to 305 s each on 8 vCPUs (AMD EPYC).", "RPBE stresses of the perfect crystal, for its lattice, in the DFT code (8 atoms): 49 s on 16 vCPUs (AMD EPYC).", "RPBE single point, with a search for lower electronic states, in the DFT code, 2 runs (96 atoms): 156 to 252 s each on 8 vCPUs (AMD EPYC).", "r²SCAN single point, with a search for lower electronic states, in the DFT code, 2 runs (160 atoms): 39 to 70 s each on one H200.", "r²SCAN single point, with a search for lower electronic states, in the DFT code, 6 runs (160 atoms): 661 to 1,821 s each on 16 vCPUs (AMD EPYC, AMD EPYC 9755, Intel Xeon).", "PBEsol single point, with a search for lower electronic states, in the DFT code, 3 runs (160 atoms): 349 to 514 s each on 16 vCPUs (AMD EPYC, Intel Xeon).", "PBEsol single point, with a search for lower electronic states, in the DFT code, 2 runs (160 atoms): 21 to 27 s each on one H200.", "RPBE single point, with a search for lower electronic states, in the DFT code, 3 runs (160 atoms): 479 to 1,177 s each on 16 vCPUs (AMD EPYC, Intel Xeon).", "RPBE single point, with a search for lower electronic states, in the DFT code, 2 runs (160 atoms): 23 to 34 s each on one H200.", "r²SCAN relaxation (160 atoms): 13 s on one H200.", "r²SCAN relaxation, 4 runs (160 atoms): 229 to 901 s each on 16 vCPUs (AMD EPYC, Intel Xeon)."]}